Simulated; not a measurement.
{"formula": "KTl2PuCl6", "space_group": "P2_1/c", "property": "orbital make-up of the electronic states", "method": {"name": "r²SCAN+U (U = 1 eV on Pu), with Löwdin's projections of the states", "program": "dft", "known_error": "We haven't tested it with a U on an f shell, and without a U another choice of orbitals often changes a share by 10 to 60% of itself, and typically moves a centre by 0.1 eV, or by 0.3 for an early metal's d and 0.7 for a metal's p."}, "notes": ["The DFT code projects the states on free atoms' orbitals, made orthogonal by Löwdin's method, and our own script averages over energy, so counts and shares are approximate.", "A shell's centre is the mean energy of the middle 80% of its filled states, over all its element's atoms, and its marks are the means around their 10% and 90% points. Its count includes its share of the bonds, so a formally empty shell has one too.", "Energies are from the valence-band top, and states are counted down to −12 eV, or −17 for K 3p, Tl 6s, Tl 6p, Pu 6d and Cl 3p. A shell may have gaps between its marks, so its centre is a mean and needn't be a level. Weight in a distant band can pull a mark far out, and the centre too.", "The U lowers the filled states of the shell that it acts on and raises the empty ones, so these figures depend on its size.", "In reality the 5f states of Pu are much changed by spin–orbit coupling and by correlation, which are left out, so their figures are only a rough guide.", "The shares of the highest filled and the lowest empty state are means over any states that are degenerate with them. Those within 0.3 eV can differ, since a flatter band nearby can outweigh that state.", "The rest of the states lies in shells that aren't named, such as most elements' outer s, or in no orbital, as between the atoms. Most metals' empty p shells aren't projected on, so their neighbours' counts and shares take in part of that weight.", "The d shell of Pu is wide enough to take in part of the neighbours' states, so its weight in the filled states can be too high.", "These states are calculated without spin–orbit coupling, which would split Tl 6p.", "The remaining notes are on the crystal's structure and ground state.", "With spin–orbit coupling a gap in r²SCAN+U is usually too narrow, so it needn't be nearer the real one than the gap without.", "r²SCAN+U can choose the wrong magnetic order, or give one to a crystal that really has none."], "caution": "The crystal's structure or ground state is in some doubt; see the notes after the results.", "structure": {"cell": {"a": 7.412, "b": 8.185, "c": 12.709, "beta": 122.31}, "sites": [["K", "2a", 0, 0, 0], ["Tl", "4e", 0.2074, 0.077, 0.7374], ["Pu", "2d", 0.5, 0, 0.5], ["Cl", "4e", 0.1486, 0.1686, 0.4556], ["Cl", "4e", 0.2575, 0.7193, 0.4243], ["Cl", "4e", 0.3974, 0.0591, 0.2632]], "relaxed_in": "r²SCAN+U (U = 1 eV on Pu)", "starting_structure": "a calculated one from the Alexandria database"}, "values": {"filled_shells": {"K 3p": {"electrons_per_atom": 6.0, "centre_eV": -12.79, "lower_mark_eV": -12.8, "upper_mark_eV": -12.8}, "Tl 6s": {"electrons_per_atom": 1.9, "centre_eV": -3.9, "lower_mark_eV": -5.1, "upper_mark_eV": -1.4}, "Tl 6p": {"electrons_per_atom": 0.6, "centre_eV": null, "lower_mark_eV": null, "upper_mark_eV": -2.3}, "Pu 6d": {"electrons_per_atom": 1.8, "centre_eV": null, "lower_mark_eV": null, "upper_mark_eV": -2.6}, "Pu 5f": {"electrons_per_atom": 5.2, "centre_eV": -0.55, "lower_mark_eV": -2.3, "upper_mark_eV": 0.0}, "Cl 3p": {"electrons_per_atom": 5.5, "centre_eV": -2.67, "lower_mark_eV": -3.7, "upper_mark_eV": -1.8}}, "shares_within_0.3_eV_of_the_valence_band_top_percent": {"Pu 5f": 92, "Cl 3p": 7, "the rest": 1}, "shares_within_0.3_eV_of_the_conduction_band_bottom_percent": {"Pu 5f": 92, "Cl 3p": 6, "the rest": 1}, "shares_of_the_highest_filled_state_percent": {"Pu 5f": 97, "Cl 3p": 1, "Tl 6s": 1}, "shares_of_the_lowest_empty_state_percent": {"Pu 5f": 93, "Cl 3p": 5, "the rest": 2}, "other_spins_edge_below_the_valence_band_top_eV": 1.2, "other_spins_edge_above_the_conduction_band_bottom_eV": 1.51, "top_and_bottom_have_opposite_spins": false}, "ground_state": {"method": "r²SCAN+U", "program": "dft", "energy_above_hull_meV_per_atom": 22, "magnetic_order": "ferromagnetic", "kind_of_order_is_decided_in_this_method": false}, "notes_on_the_results": {"notes": ["Part of Tl 6p lies far down, among the s bands, which pull its lower mark down to −14.8 eV, and can pull its centre too, which comes out at −4.79 eV, so neither is given as a value.", "Part of Pu 6d lies far down, among the s bands, which pull its lower mark down to −15.0 eV, and can pull its centre too, which comes out at −5.88 eV, so neither is given as a value.", "The highest energy at which K 3p holds most of the states is −12.75 eV, and the next band begins 2.20 eV above that.", "The remaining notes are on the crystal's structure and ground state.", "The ground state's moments on plutonium are the spins alone, without the orbital moments that spin–orbit coupling brings. The real moments on plutonium, and their order, may be quite different, or they may vanish.", "The magnetic order is undecided, since the lowest states are too close to rank with confidence. The spins lie 7.4 Å or more apart and hardly couple, so they would be paramagnetic at all but the lowest temperatures.", "The electrons with a U may settle in several states, and this is the lowest that a search found in this cell."]}, "run_times": {"this_property": ["r²SCAN+U single point with density of states (20 atoms, 36 k-points, 336-point k-mesh for the density of states, spin-polarised): 2.3 min on 16 vCPUs (Intel Xeon)."]}}